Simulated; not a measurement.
{"material": "amorphous SiO₂/largely crystalline HfO₂ with an oxide layer of 75% B and 25% Sn", "family": "dipole layers between amorphous silica and largely crystalline hafnia", "design": {"dopant": "Sn", "codopant": "B", "share": 75}, "added_cations_1e14_per_cm2": {"B": 5.44, "Sn": 1.81}, "method": "Learned potentials made this structure. NEP89 quenched the two films, and PET-MAD relaxed them, and then, with every mass set to 25 u, melted the middle of the stack at 5000 K, held it at 3200 K for 4.5 ps, cooled it to 1400 K in 9 ps and then to 100 K, and relaxed it. r²SCAN at 500 eV (PAW, Γ point, dipole correction) then relaxed it for up to 12 steps, towards 0.12 eV/Å. Atoms tagged 0 stayed where the potentials put them, and those tagged 2 moved as one body. The undoped stacks' and crystalline oxides' values were calculated beforehand in the DFT code, with the same PAW files. A threshold shift is the vacuum step of a blank, which is the same stack with a layer of HfO₂, less this stack's.", "check_against_measurements": "This method missed its check: for six elements, differences between mean shifts were 0.32 V off, where 0.25 was allowed and predicting no change gives 0.44. That supports a large change's direction, and not its size. The other quantities are unchecked. No measured shift was compared for B. No measured shift was compared for Sn.", "limits": "There is no silicon channel, gate metal or fixed charge, and the layer was put at the interface by hand. The potentials have no explicit long-range electrostatics. PET-MAD's energies favour large dipoles more than r²SCAN's do, so it probably exaggerates differences between layers. The slab's free faces can set its gap. The melt's height is fixed by an assumed volume for each oxide, which the added thickness mostly repeats.", "note": "This is one small glass. Its step scatters from glass to glass by 0.6 to 1.2 V, depending on the layer, so only the mean of many is a prediction. A state's shares are as the DFT code divides it among the atoms, and another division would give other shares.", "zero_of_the_shifts": "The blank only adds HfO₂ to HfO₂, which should shift nothing, yet its vacuum step lies 0.26 ± 0.05 V from that of the stack with no layer, for an unknown cause. So the zero of these shifts is unsure by about that much, and those from the blank were mostly more negative than the measured ones. This layer's mean shift is negative from the blank and positive from the stack with no layer, so the calculation doesn't show which way it moves a threshold.", "threshold_shift_of_all_cells_V": {"mean": -0.013, "standard_error": 0.08, "cells": 111, "mean_from_the_stack_with_no_layer": 0.24}, "r2SCAN": {"vacuum_step_hafnia_less_silica_eV": -2.382, "slab_gap_eV": 2.982, "highest_filled_state_shares": {"O": 0.95, "Si": 0.04, "Hf": 0.01, "Sn": 0.0, "B": 0.0}, "lowest_empty_state_shares": {"O": 0.57, "Si": 0.0, "Hf": 0.13, "Sn": 0.29, "B": 0.01}, "threshold_shift_V": 1.466, "largest_force_left_eV_per_angstrom": 0.056, "dopants": {"B": {"effective_coordination_number": 2.97, "oxygen_bond_angstrom": 1.371, "share_of_its_oxygens_on_Si": 0.35, "share_of_its_oxygens_on_Hf": 0.53}, "Sn": {"effective_coordination_number": 4.46, "oxygen_bond_angstrom": 2.001, "share_of_its_oxygens_on_Si": 0.11, "share_of_its_oxygens_on_Hf": 0.78}}, "Si_O_Si_bridges": 42, "oxygens_on_one_Si": 12, "O_O_bonds": 0}, "structure_from_the_learned_potentials": {"cell_angstrom": [10.5, 10.5, 29.0], "elements": "O O O O O O O O O O Si O O Si O Si O Si Si Si O O Si O Si Si O O O O O O O O O Si Si Si Si O O O O Si Si Si Si O O O O O O Si O Si Si Si O Si Si O O O Si O O O O O O O O O Hf O O Hf O O O O Hf Hf O Hf Hf O O O O O O O Hf Hf Hf O O O Hf O O O O Hf O O O O O Hf Hf O O O O Hf O O O Hf Hf O O Hf Hf O O O Hf O Hf O O Hf Hf O Hf O Hf O O O Sn O B O O O O O O B B O B O B O B O O Sn O", "tags": "111111010110011001101100110001111110100000001100101011010100010101000000212212122222111121121111122112211112221212222211212122112222211111212211111111111111111111111", "positions_angstrom": [[1.935, 4.722, 11.799], [3.622, 6.67, 12.656], [9.679, 10.484, 10.964], [1.513, 0.445, 9.834], [9.93, 4.896, 11.128], [10.476, 4.365, 13.714], [4.453, 9.65, 6.84], [1.037, 3.234, 15.808], [8.537, 1.467, 6.392], [8.614, 7.096, 10.846], [3.413, 5.372, 11.749], [7.376, 3.233, 5.079], [0.946, 4.693, 7.081], [4.307, 2.577, 12.184], [5.681, 10.373, 10.492], [6.876, 3.673, 9.002], [5.668, 2.308, 6.604], [5.807, 9.106, 11.457], [1.669, 2.004, 10.347], [7.638, 4.477, 6.12], [7.548, 4.715, 10.048], [7.0, 2.096, 9.398], [7.037, 1.801, 5.864], [3.736, 7.984, 8.899], [0.413, 4.662, 15.256], [0.009, 10.338, 9.579], [4.227, 7.091, 6.493], [0.634, 2.072, 6.672], [2.06, 8.692, 6.974], [7.288, 9.061, 12.08], [4.401, 4.214, 12.294], [4.622, 9.197, 12.556], [8.216, 1.974, 12.005], [0.391, 2.232, 11.355], [0.593, 6.68, 12.774], [10.15, 5.696, 7.104], [8.48, 7.968, 12.235], [1.544, 3.213, 7.41], [5.978, 0.838, 9.251], [6.539, 0.26, 5.487], [0.088, 8.867, 8.806], [5.784, 6.479, 8.469], [7.687, 3.846, 7.618], [4.573, 2.698, 7.73], [3.907, 8.048, 13.45], [4.739, 6.94, 9.608], [0.469, 8.68, 7.224], [9.09, 5.178, 5.979], [5.091, 7.662, 14.543], [5.279, 3.87, 8.644], [2.508, 8.588, 13.987], [10.352, 9.984, 6.448], [3.102, 2.16, 11.159], [9.69, 1.289, 11.986], [9.738, 0.863, 8.579], [0.46, 5.159, 12.351], [5.798, 6.813, 6.862], [8.91, 5.65, 10.128], [4.536, 1.378, 8.686], [9.944, 0.983, 6.978], [3.575, 8.362, 7.31], [3.843, 5.758, 10.236], [6.461, 5.6, 6.033], [9.778, 5.044, 16.344], [6.073, 9.755, 6.703], [5.836, 2.172, 11.728], [9.519, 5.755, 8.598], [6.605, 8.215, 6.552], [3.15, 3.108, 7.069], [6.627, 10.364, 8.119], [1.504, 2.949, 8.998], [10.481, 7.232, 6.707], [4.63, 1.358, 22.104], [7.95, 8.039, 18.183], [1.128, 8.079, 23.494], [1.125, 9.333, 21.91], [4.718, 8.115, 18.146], [6.377, 5.495, 22.393], [6.038, 2.374, 16.549], [1.13, 6.608, 22.106], [6.376, 4.12, 23.863], [8.124, 9.335, 21.911], [9.877, 5.496, 22.393], [4.63, 2.828, 23.495], [6.285, 8.109, 20.096], [1.305, 6.078, 19.636], [6.307, 1.537, 18.284], [9.912, 5.383, 20.226], [8.127, 6.611, 22.103], [9.248, 7.465, 15.394], [9.176, 2.866, 18.69], [1.131, 4.082, 21.913], [6.362, 5.426, 20.241], [7.917, 5.518, 18.202], [0.592, 8.108, 14.169], [1.197, 9.316, 19.653], [2.914, 1.002, 18.138], [2.879, 1.68, 23.921], [2.877, 4.121, 23.872], [9.818, 9.961, 20.2], [8.245, 4.22, 19.723], [9.873, 1.682, 23.921], [2.879, 6.932, 23.921], [0.224, 9.856, 15.185], [6.842, 3.039, 13.684], [5.327, 3.269, 14.932], [5.057, 5.384, 15.276], [6.377, 9.372, 23.869], [8.128, 1.363, 22.095], [4.628, 6.61, 22.102], [2.876, 0.027, 20.227], [9.875, 0.245, 22.394], [4.609, 4.176, 19.742], [6.376, 6.929, 23.92], [9.877, 6.931, 23.919], [4.634, 9.334, 21.908], [4.625, 4.083, 21.912], [2.877, 0.246, 22.393], [2.982, 5.19, 20.348], [0.213, 7.592, 18.551], [1.127, 1.358, 22.11], [6.29, 6.724, 18.644], [4.629, 8.079, 23.493], [8.021, 0.401, 18.227], [2.878, 9.372, 23.862], [8.127, 2.829, 23.49], [4.63, 9.36, 19.803], [6.329, 0.12, 20.208], [8.128, 4.087, 21.907], [6.382, 1.678, 23.918], [8.127, 8.08, 23.494], [9.876, 4.123, 23.865], [6.38, 0.243, 22.393], [1.828, 5.241, 17.972], [6.475, 3.032, 19.555], [3.133, 5.575, 16.558], [7.952, 9.4, 19.723], [3.362, 3.654, 15.802], [1.128, 2.831, 23.498], [2.393, 7.769, 20.003], [2.878, 5.493, 22.398], [9.872, 9.373, 23.866], [4.816, 0.219, 18.222], [7.001, 6.722, 15.589], [9.323, 6.735, 17.323], [4.758, 5.409, 18.104], [3.498, 8.346, 17.491], [9.718, 8.738, 12.89], [1.529, 5.866, 15.27], [2.558, 1.508, 16.304], [3.136, 7.547, 16.512], [3.832, 2.604, 18.859], [0.892, 0.669, 18.475], [2.313, 2.774, 15.911], [10.13, 0.494, 14.794], [10.116, 0.925, 13.492], [6.995, 2.401, 12.48], [7.942, 6.933, 13.429], [8.068, 7.06, 14.763], [2.699, 9.37, 17.966], [5.695, 6.577, 15.068], [5.611, 7.68, 10.723], [4.193, 2.137, 13.739], [9.742, 1.34, 17.621], [9.472, 1.329, 15.714]]}, "structure_after_r2SCAN": {"cell_angstrom": [10.5, 10.5, 29.0], "elements": "O O O O O O O O O O Si O O Si O Si O Si Si Si O O Si O Si Si O O O O O O O O O Si Si Si Si O O O O Si Si Si Si O O O O O O Si O Si Si Si O Si Si O O O Si O O O O O O O O O Hf O O Hf O O O O Hf Hf O Hf Hf O O O O O O O Hf Hf Hf O O O Hf O O O O Hf O O O O O Hf Hf O O O O Hf O O O Hf Hf O O Hf Hf O O O Hf O Hf O O Hf Hf O Hf O Hf O O O Sn O B O O O O O O B B O B O B O B O O Sn O", "tags": "111111010110011001101100110001111110100000001100101011010100010101000000212212122222111121121111122112211112221212222211212122112222211111212211111111111111111111111", "positions_angstrom": [[1.888, 4.676, 11.73], [3.529, 6.625, 12.609], [9.669, 10.447, 10.949], [1.509, 0.421, 9.815], [9.89, 4.831, 11.028], [10.341, 4.136, 13.524], [4.453, 9.65, 6.84], [0.88, 2.938, 15.592], [8.537, 1.467, 6.392], [8.596, 7.092, 10.789], [3.369, 5.317, 11.709], [7.376, 3.233, 5.079], [0.946, 4.693, 7.081], [4.308, 2.527, 12.105], [5.653, 10.373, 10.499], [6.876, 3.673, 9.002], [5.668, 2.308, 6.604], [5.767, 9.09, 11.447], [1.662, 1.977, 10.314], [7.638, 4.477, 6.12], [7.502, 4.734, 10.047], [7.012, 2.091, 9.385], [7.037, 1.801, 5.864], [3.736, 7.984, 8.899], [0.219, 4.358, 15.083], [0.001, 10.326, 9.564], [4.227, 7.091, 6.493], [0.634, 2.072, 6.672], [2.06, 8.692, 6.974], [7.258, 9.058, 12.056], [4.32, 4.158, 12.334], [4.588, 9.146, 12.562], [8.225, 1.95, 11.998], [0.403, 2.19, 11.354], [0.462, 6.535, 12.786], [10.15, 5.696, 7.104], [8.418, 7.932, 12.175], [1.544, 3.213, 7.41], [5.978, 0.838, 9.251], [6.539, 0.26, 5.487], [0.088, 8.867, 8.806], [5.784, 6.479, 8.469], [7.687, 3.846, 7.618], [4.573, 2.698, 7.73], [3.816, 7.996, 13.406], [4.724, 6.92, 9.596], [0.469, 8.68, 7.224], [9.09, 5.178, 5.979], [4.96, 7.54, 14.526], [5.279, 3.87, 8.644], [2.396, 8.532, 13.908], [10.352, 9.984, 6.448], [3.108, 2.135, 11.087], [9.69, 1.249, 11.962], [9.738, 0.863, 8.579], [0.392, 5.039, 12.264], [5.798, 6.813, 6.862], [8.874, 5.641, 10.086], [4.536, 1.378, 8.686], [9.944, 0.983, 6.978], [3.575, 8.362, 7.31], [3.853, 5.709, 10.217], [6.461, 5.6, 6.033], [9.544, 4.71, 16.142], [6.073, 9.755, 6.703], [5.856, 2.226, 11.644], [9.519, 5.755, 8.598], [6.605, 8.215, 6.552], [3.15, 3.108, 7.069], [6.627, 10.364, 8.119], [1.504, 2.949, 8.998], [10.481, 7.232, 6.707], [4.357, 0.942, 21.903], [7.711, 7.644, 18.03], [0.854, 7.663, 23.293], [0.852, 8.917, 21.709], [4.445, 7.705, 17.932], [6.103, 5.079, 22.192], [5.851, 2.085, 16.432], [0.857, 6.192, 21.905], [6.103, 3.704, 23.662], [7.851, 8.919, 21.71], [9.604, 5.08, 22.192], [4.356, 2.412, 23.294], [6.0, 7.721, 19.895], [1.06, 5.695, 19.451], [6.001, 1.155, 18.12], [9.647, 5.001, 20.034], [7.854, 6.195, 21.902], [9.116, 7.242, 15.31], [8.97, 2.459, 18.593], [0.857, 3.666, 21.713], [6.098, 5.039, 20.05], [7.661, 5.121, 18.003], [0.5, 7.973, 14.143], [0.927, 8.927, 19.456], [2.66, 0.618, 17.908], [2.606, 1.264, 23.72], [2.604, 3.705, 23.671], [9.544, 9.588, 19.997], [7.987, 3.83, 19.532], [9.599, 1.265, 23.72], [2.606, 6.516, 23.72], [0.043, 9.709, 15.196], [6.811, 2.974, 13.667], [5.246, 3.101, 14.85], [4.892, 5.221, 15.184], [6.104, 8.956, 23.668], [7.855, 0.947, 21.894], [4.354, 6.194, 21.901], [2.61, -0.357, 20.037], [9.602, -0.171, 22.193], [4.358, 3.776, 19.55], [6.103, 6.513, 23.719], [9.604, 6.515, 23.718], [4.36, 8.918, 21.708], [4.351, 3.667, 21.711], [2.604, -0.17, 22.192], [2.72, 4.781, 20.155], [-0.035, 7.219, 18.383], [0.853, 0.942, 21.909], [6.031, 6.331, 18.46], [4.356, 7.663, 23.292], [7.734, 0.022, 18.043], [2.604, 8.956, 23.661], [7.854, 2.413, 23.289], [4.325, 8.951, 19.591], [6.034, -0.279, 20.016], [7.854, 3.671, 21.707], [6.109, 1.262, 23.717], [7.853, 7.664, 23.294], [9.603, 3.707, 23.664], [6.106, -0.173, 22.192], [1.602, 4.893, 17.79], [6.225, 2.644, 19.39], [2.917, 5.26, 16.383], [7.671, 9.02, 19.53], [3.208, 3.374, 15.617], [0.854, 2.415, 23.297], [2.16, 7.394, 19.816], [2.605, 5.077, 22.197], [9.599, 8.956, 23.665], [4.545, -0.194, 17.998], [6.876, 6.485, 15.439], [9.074, 6.358, 17.155], [4.505, 5.014, 17.938], [3.238, 7.981, 17.281], [9.668, 8.652, 12.868], [1.328, 5.555, 15.145], [2.396, 1.214, 16.096], [2.845, 7.242, 16.271], [3.632, 2.18, 18.668], [0.64, 0.281, 18.276], [2.156, 2.486, 15.703], [9.981, 0.342, 14.726], [10.119, 0.809, 13.451], [6.998, 2.386, 12.438], [7.816, 6.865, 13.307], [7.941, 6.893, 14.638], [2.447, 8.99, 17.801], [5.543, 6.41, 14.973], [5.58, 7.656, 10.731], [4.214, 1.953, 13.616], [9.463, 0.945, 17.478], [9.206, 1.146, 15.588]]}, "run_times": ["melt and quench of 2 cells with the learned potential PET-MAD, 64 runs (165 atoms): 3,891 to 7,274 s each on 4 vCPUs (AMD EPYC).", "r²SCAN relaxation, 127 runs (165 atoms): 132 to 909 s each on 16 vCPUs (AMD EPYC, Intel Xeon).", "HSE06 single point, 4 runs (165 atoms): 714 to 772 s each on 16 vCPUs (Intel Xeon)."]}